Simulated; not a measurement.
{"formula": "Nd2Co2Al", "space_group": "Immm", "property": "optical response and colour of a metal", "method": {"name": "r²SCAN", "program": "our DFT code", "known_error": "In our tests on 21 metals, its reflectance near 633 nm missed the measured one by 4 percentage points in the median, but by 19 to 28 in copper, TiN and AuAl₂, and in an earlier test by 38 in VN."}, "notes": ["The spectrum is that of independent particles, without local fields or spin–orbit coupling. The free electrons' damping isn't calculated, but taken as 0.1 eV. The transitions between bands are smeared by 0.1 eV, and their lifetimes, which would smooth peaks and dips, are left out.", "A reflectance is a flat surface's at normal incidence, and the colour is that of its mirror reflection in daylight. They and ε are means over polarisations. The film is free-standing and has that mean ε, and the sunlight is AM1.5G. The sphere is far smaller than the wavelength, and a value for a range is a mean over photon energy.", "These are the figures of the magnetic order that is given, and can change much with that order. The plasma energy and colour can be far off if the moments are false. The 4f electrons of Nd are held in the core, so every transition from or to them is missing.", "The lowest plasmon is taken as the first energy at which ε₁ rises through zero with an ε₂ under 2, or under 5 if that zero is sharp. The strongest peak of energy loss can lie far higher. Over 8 eV ε₁ often grazes zero, so the plasmon can be many eV wide, and another zero could have counted. Its energy hasn't been tested against measurement.", "The remaining notes are on the crystal's structure and ground state.", "Nd is calculated as trivalent, with its 4f electrons held in the core, so their moment and levels are left out. Its PAW file is pslibrary's, regenerated with an added f projector that was set by agreement with VASP.", "r²SCAN puts the magnetic metals Cr, Fe and Co too low in energy beside many of their compounds, so one that has been made can seem unstable, most of all where that element is among its competing phases.", "r²SCAN can give a metal moments that are too large, or that the real one lacks, and can choose the wrong order."], "values": {"unscreened_plasma_energy_of_free_electrons_eV": 3.36, "least_unscreened_plasma_energy_over_polarisations_eV": 2.67, "polarisation_of_plasmon_and_onset": "along a", "lowest_plasmon_eV": 13.27, "interband_onset_eV": null, "reflectance_percent": {"450 nm": 54, "550 nm": 55, "633 nm": 58, "650 nm": 59}, "permittivity_at_633_nm": {"ε1": -3.6, "ε2": 20}, "interband_ε2": {"0.5 eV": 45, "0.75 eV": 39, "1 eV": 39, "1.25 eV": 34, "1.5 eV": 28, "2 eV": 19, "3 eV": 13, "5 eV": 6.7}, "plasmonic_quality_−ε1/ε2_at_633_nm": 0.18, "colour_CIELAB": {"L*": 79, "a*": 0, "b*": 1, "C*": 1}, "sunlight_absorbed_by_an_opaque_piece_percent": 41, "daylight_through_a_10_nm_film_percent": 23, "width_of_hyperbolic_range_eV": 0.0, "absorption_of_a_small_sphere_in_water_um2_per_um3": {"400 to 700 nm": 16, "700 to 1350 nm": 4.6}, "mean_interband_ε2_from_800_to_2500_nm": 36}, "structure": {"cell": {"a": 4.292, "b": 5.156, "c": 9.285}, "sites": [["Nd", "4i", 0, 0, 0.3069], ["Co", "4g", 0, 0.2666, 0], ["Al", "2b", 0, 0.5, 0.5]], "relaxed_in": "r²SCAN", "starting_structure": "a calculated one from the Materials Project"}, "ground_state": {"method": "r²SCAN", "program": "our DFT code", "energy_above_hull_meV_per_atom": 76, "magnetic_order_without_4f_moments": "ferromagnetic"}, "repeats": [{"of": "a metal's optical spectrum", "report": ["Where the record gives no value, any figure that this repeat has for it isn't a value either.", "Optical spectrum by independent particles, in VASP with r²SCAN, on the structure that r²SCAN relaxed in our DFT code, without local fields or spin–orbit coupling. It takes from our DFT code what the highest bands add to ε₁. The free electrons' damping isn't calculated, but taken as 0.1 eV. VASP smears the transitions by 0.25 eV, against 0.1 in our DFT code, so more of the lowest ones' absorption can show at 0.5 eV.", "The free electrons' plasma energy is 3.43 eV (4.0 along a, 3.5 along b and 2.8 along c). The plasmon is given for light polarised along a, where the crystal conducts best. With the other transitions, the lowest plasmon lies at 13.30 eV, where that polarisation's ε₁ rises through zero and ε₂, with the free electrons' part, is 0.60.", "The transitions between bands give a mean ε₂ of 51 at 0.5 eV, 38 at 1 eV, 20 at 2 eV, 13 at 3 eV and 6.7 at 5 eV. For light polarised along a, their ε₂ is already over 1 at 0.3 eV, the lowest energy that is looked at, so no onset is given. A clear window, in which it stays under 1 just above the plasmon, is looked for only where the plasmon lies under 5 eV.", "At 633 nm (1.96 eV) the mean ε is −3.0 + 21i, so that −ε₁/ε₂ is 0.14, and a flat surface reflects 58%, as a mean over polarisations. By axis, ε is −6.0 + 20i along a, −3.1 + 21i along b and 0.19 + 22i along c. By axis it reflects 60% along a, 57% along b and 55% along c, a contrast of 5 points.", "It reflects 54% at 450 nm, 55% at 550 nm and 58% at 650 nm. In daylight that is a lightness L* of 79, with a* = 1 (red is positive and green negative) and b* = 2 (yellow is positive and blue negative), for a chroma of 2.", "An opaque piece absorbs 41% of sunlight (AM1.5G), and a free film 10 nm thick, with its ε averaged over directions, would pass 23% of daylight.", "A sphere of it in water, far smaller than the wavelength, has a cross-section for absorption, in μm² for each μm³, of 16 from 400 to 700 nm and 4.6 from 700 to 1350 nm, as means over photon energy. It has no strong, clear peak between 0.5 and 5 eV, but rises to 79 by 5 eV. The sphere's plasmon needs ε₁ near −3.5 and a small ε₂.", "From 800 to 2500 nm the transitions between bands give a mean ε₂ of 37. Within that range their ε₂ is 51 at 0.5 eV, 40 at 0.75 eV, 38 at 1 eV, 34 at 1.25 eV and 28 at 1.5 eV.", "From 0.44 eV to 2.00 eV, ε₁ is negative for one polarisation and positive for another. But to count as hyperbolic it has to be larger in size than ε₂ in both, and no such range is 0.05 eV wide. Within that stretch it comes nearest at 0.65 eV, where ε is −16 + 53i along a, −3.0 + 51i along b and 11 + 38i along c.", "These values are from the mean of the spectra on several k-meshes, whose plasma energies are 3.4, 3.4 and 3.5 eV.", "The f projector that our DFT code uses for Nd was set by agreement with VASP, so the two codes aren't wholly independent here."]}], "notes_on_the_results": {"notes": ["The free electrons' plasma energy is 3.36 eV (3.9 along a, 3.4 along b and 2.7 along c). The plasmon is given for light polarised along a, where the crystal conducts best. With the transitions between bands, the lowest plasmon lies at 13.27 eV, where that polarisation's ε₁ rises through zero and ε₂, with the free electrons' part, is 0.60.", "For light polarised along a, the ε₂ of the transitions between bands is already over 1 at 0.3 eV, the lowest energy that is looked at, so no onset is given. A clear window, in which it stays under 1 just above the plasmon, is looked for only where the plasmon lies under 5 eV.", "At 633 nm, by axis, ε is −7.9 + 20i along a, −3.0 + 20i along b and 0.14 + 22i along c. Depending on the polarisation, it reflects 62% along a, 57% along b and 55% along c, a contrast of 7 points.", "The absorption of a small sphere of it in water has no strong, clear peak between 0.5 and 5 eV, but rises to 79 μm² per μm³ by 5 eV. The sphere's plasmon needs ε₁ near −3.5 and a small ε₂.", "From 0.44 eV to 2.14 eV, ε₁ is negative for one polarisation and positive for another. But to count as hyperbolic it has to be larger in size than ε₂ in both, and no such range is 0.05 eV wide. Within that stretch it comes nearest at 0.59 eV, where ε is −23 + 54i along a, −9.5 + 47i along b and 15 + 36i along c."]}, "run_times": {"this_property": ["Our DFT code, r²SCAN single point with independent-particle optics (5 atoms, 864 k-points, 50 empty bands, spin-polarised): 18 min on 4 vCPUs (AMD EPYC)."]}}